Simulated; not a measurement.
{"formula": "Zr2MnZn3", "space_group": "R-3m", "property": "orbital make-up of the electronic states", "method": {"name": "r²SCAN, with Löwdin's projections of the states", "program": "our DFT code", "known_error": "In our tests on 61 crystals, our DFT code and VASP agreed within 0.05 eV on a centre and 1 point on a share nine times in ten, but another choice of orbitals often changes a share by 10 to 60% of itself, and typically moves a centre by 0.1 eV, or by 0.3 for an early metal's d and 0.7 for a metal's p."}, "notes": ["Our DFT code projects the states on free atoms' orbitals, made orthogonal by Löwdin's method, and our own script averages over energy, so counts and shares are approximate.", "A shell's centre is the mean energy of the middle 80% of its filled states, over all its element's atoms, and its marks are the means around their 10% and 90% points. Its count includes its share of the bonds, so a formally empty shell has one too.", "In our tests against measurement (in arXiv:1505.05245 and arXiv:2007.11150), r²SCAN put the d states of Zn and Cd 1.6 to 3.2 eV too high.", "Energies are from the Fermi level, and states are counted down to −12 eV, or −17 for Zr 4d and Zn 3d. A shell may have gaps between its marks, so its centre is a mean and needn't be a level. Weight in a distant band can pull a mark far out, and the centre too.", "Densities of states are of both spins, and are converged to about 5%, except beside narrow peaks and in dips. Those at the Fermi level are averaged over about 0.1 eV, so beside a steep edge they take in its tail.", "The rest of the states lies in shells that aren't named, such as most elements' outer s, or in no orbital, as between the atoms. Most metals' empty p shells aren't projected on, so their neighbours' counts and shares take in part of that weight.", "The remaining notes are on the crystal's structure and ground state.", "r²SCAN can give a metal moments that are too large, or that the real one lacks, and can choose the wrong order."], "structure": {"cell": {"a": 5.199, "c": 12.846}, "sites": [["Zr", "6c", 0, 0, 0.3723], ["Mn", "3a", 0, 0, 0], ["Zn", "9d", 0.5, 0, 0.5]], "relaxed_in": "r²SCAN", "starting_structure": "a calculated one from the Alexandria database"}, "values": {"filled_shells": {"Zr 4d": {"electrons_per_atom": 3.5, "centre_eV": -1.45, "lower_mark_eV": -4.7, "upper_mark_eV": -0.2}, "Mn 3d": {"electrons_per_atom": 5.6, "centre_eV": -2.87, "lower_mark_eV": -3.9, "upper_mark_eV": -1.0}, "Zn 3d": {"electrons_per_atom": 9.9, "centre_eV": -7.18, "lower_mark_eV": -7.7, "upper_mark_eV": -6.8}}, "states_at_the_fermi_level_per_eV_per_atom": 0.83, "mean_states_per_eV_per_atom_in_ranges_from_the_fermi_level": {"−1.5 to 0 eV": 0.81, "−0.3 to 0 eV": 0.93, "0 to 0.3 eV": 0.53, "0 to 1.5 eV": 0.62}, "shares_at_the_fermi_level_percent": {"Zr 4d": 64, "Mn 3d": 12, "Zn 3d": 1, "the rest": 23}, "states_at_the_fermi_level_per_eV_per_atom_of_its_element": {"Zr 4d": 1.6, "Mn 3d": 0.58, "Zn 3d": 0.018}}, "ground_state": {"method": "r²SCAN", "program": "our DFT code", "energy_above_hull_meV_per_atom": 0, "magnetic_order": "antiferromagnetic"}, "notes_on_the_results": {"notes": ["Within 1.5 eV of the Fermi level the density of states, per eV and atom and averaged over about 0.1 eV, is highest (1.14) at +1.15 eV. Within 1.5 eV of the Fermi level it is lowest (0.099) at +0.45 eV."]}, "run_times": {"this_property": ["Our DFT code, r²SCAN single point with density of states (12 atoms, 8×8×8 k-mesh, 15×15×15 k-mesh for the density of states, spin-polarised): 53 s on 16 vCPUs (AMD EPYC)."]}}